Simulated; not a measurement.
{"formula": "Ba3Sr2CaTe6", "space_group": "C2/m", "property": "Seebeck coefficient against doping and temperature", "of": {"carriers": "holes"}, "method": {"name": "Boltzmann equation at a constant relaxation time, on r²SCAN's bands with spin–orbit coupling and without rVV10", "program": "The DFT code and BoltzTraP2 26.3.1", "known_error": "In our only tests with gaps over 1 eV in r²SCAN, on three oxides and TiCoSb, whose gaps reach 2.2 eV, it fell short of all 14 measured coefficients, typically by a third. Our checks add no k-points between the lines that a note describes, so a value can occasionally be off by several times what they show, above all where many bands cross near an edge, as in a supercell."}, "notes": ["Each mass is that of one parabolic band with as many holes and the same conductivity or Seebeck coefficient.", "The values without an axis are for grains of all orientations side by side. In so low a symmetry the axes are the conductivity's principal ones, which are found anew at each doping and temperature.", "While one sign of carrier conducts, the coefficient depends on how the relaxation time changes with energy, and not on its length. The second set of values has scattering in proportion to the density of states, which in doped crystals missed measurements by more, nearly always falling short, and sometimes had the wrong sign.", "The highest power factor is sought among the dopings of 10¹⁷ to 10²¹ per cm³ that give the coefficient the carriers' own sign, and leave the Fermi level within 0.5 eV of the gap.", "Doping only moves the Fermi level in the static crystal's bands, which is crude at 10²¹ per cm³. Phonon drag and polarons are left out, and whether the crystal can be so doped or so heated isn't calculated.", "The remaining notes are on the crystal's structure and ground state.", "The gap in r²SCAN+rVV10 is typically 20 to 30% too narrow, by our tests.", "With spin–orbit coupling a gap in r²SCAN+rVV10 is usually too narrow, so it needn't be nearer the real one than the gap without."], "structure": {"cell": {"a": 20.933, "b": 4.799, "c": 9.611, "beta": 103.37}, "sites": [["Ba", "2a", 0, 0, 0], ["Ba", "4i", 0.3326, 0, 0.6656], ["Sr", "4i", 0.3344, 0, 0.1681], ["Ca", "2c", 0, 0, 0.5], ["Te", "4i", 0.1603, 0, 0.5886], ["Te", "4i", 0.1697, 0, 0.0762], ["Te", "4i", 0.4979, 0, 0.266]], "relaxed_in": "r²SCAN+rVV10", "starting_structure": "a calculated one from the Alexandria database"}, "values": {"net_doping_per_cm3": [1e+18, 1e+19, 1e+20, 1e+21], "seebeck_coefficient_microvolt_per_K": {"300 K": [464, 272, 110, 29], "600 K": [565, 368, 184, 58], "900 K": [624, 426, 236, 87]}, "seebeck_coefficient_with_scattering_by_density_of_states_microvolt_per_K": {"300 K": [382, 200, 68, 0], "600 K": [494, 299, 125, 7], "900 K": [552, 355, 168, 21]}, "seebeck_coefficient_by_axis_microvolt_per_K": {"best conducting": {"300 K": [454, 265, 110, 28], "600 K": [562, 366, 184, 63], "900 K": [624, 426, 238, 93]}, "second": {"300 K": [469, 276, 110, 31], "600 K": [566, 369, 185, 58], "900 K": [627, 429, 236, 86]}, "third": {"300 K": [470, 277, 109, 28], "600 K": [567, 370, 183, 53], "900 K": [622, 424, 233, 81]}}, "conductivity_over_relaxation_time_1e18_per_ohm_m_s": {"300 K": [0.05, 0.49, 4.7, 33], "600 K": [0.045, 0.45, 4.3, 31], "900 K": [0.04, 0.4, 3.9, 29]}, "conductivity_over_relaxation_time_by_axis_1e18_per_ohm_m_s": {"best conducting": {"300 K": [0.052, 0.51, 4.7, 34], "600 K": [0.046, 0.45, 4.3, 32], "900 K": [0.041, 0.41, 3.9, 30]}, "second": {"300 K": [0.048, 0.48, 4.7, 33], "600 K": [0.045, 0.45, 4.3, 32], "900 K": [0.041, 0.4, 3.9, 29]}, "third": {"300 K": [0.048, 0.48, 4.6, 32], "600 K": [0.045, 0.45, 4.3, 30], "900 K": [0.04, 0.4, 3.8, 27]}}, "undoped_seebeck_coefficient_microvolt_per_K": {"900 K": -306}, "undoped_seebeck_coefficient_with_scattering_by_density_of_states_microvolt_per_K": {"900 K": -255}, "undoped_seebeck_coefficient_by_axis_microvolt_per_K": {"best conducting": {"900 K": -309}, "second": {"900 K": -306}, "third": {"900 K": -302}}, "undoped_conductivity_over_relaxation_time_1e18_per_ohm_m_s": {"900 K": 0.00025}, "undoped_conductivity_over_relaxation_time_by_axis_1e18_per_ohm_m_s": {"best conducting": {"900 K": 0.00025}, "second": {"900 K": 0.00025}, "third": {"900 K": 0.00025}}, "undoped_carriers_of_each_sign_per_cm3": {"900 K": 2300000000000000.0}, "fermi_level_below_the_valence_band_top_eV": {"300 K": [-0.07, 0.0, 0.1, 0.35], "600 K": [-0.2, -0.08, 0.07, 0.34], "900 K": [-0.36, -0.18, 0.02, 0.31]}, "conductivity_mass_in_electron_masses": {"300 K": [0.57, 0.57, 0.61, 0.86], "600 K": [0.62, 0.63, 0.65, 0.9], "900 K": [0.7, 0.7, 0.73, 0.98]}, "seebeck_mass_in_electron_masses": {"300 K": [0.79, 0.81, 0.87, 0.96], "600 K": [0.87, 0.88, 0.9, 0.99], "900 K": [0.92, 0.92, 0.93, 1.0]}, "highest_power_factor_over_relaxation_time_1e10_W_per_m_K2_s": {"300 K": 5.7, "600 K": 16, "900 K": 26}, "doping_at_that_power_factor_per_cm3": {"300 K": 7e+19, "600 K": 2e+20, "900 K": 3e+20}, "seebeck_coefficient_at_that_power_factor_microvolt_per_K": {"300 K": 131, "600 K": 137, "900 K": 150}, "gap_of_these_bands_eV": 1.68}, "ground_state": {"method": "r²SCAN+rVV10", "program": "dft", "energy_above_hull_meV_per_atom": 17, "magnetic_order": "none"}, "notes_on_the_results": {"notes": ["The bands have a gap of 1.68 eV, against a gap of 1.93 eV without spin–orbit coupling.", "Within 0.3 eV of their top, the valence bands have maxima at Γ (one valley), at Γ (one valley, 0.03 eV lower) and at the zone-boundary point k = (1, 0, 0) (one valley, 0.29 eV lower). Here k is in the reciprocal axes of the conventional cell. Valleys with a barrier of under 15 meV between them count as one. Where two bands cross, the interpolation can make the crossing look like a valley.", "The sums count the calculated bands' states within 1.2 eV of the band edges, with BoltzTraP2's limit on the Fermi function's argument (fd._FD_XMAX) set to 60. For the second set, our script finds the mean squared velocity at each energy in bins of 0.005 meV, on up to eight randomly shifted k-meshes.", "BoltzTraP2 interpolated the bands from 1,468 k-points that symmetry leaves distinct, and misses further points near the edges by about 1 meV. The crystal's lattice planes lie up to 10.2 Å apart, so each k-point near a band edge was put on a line of 16 across the zone, at right angles to those planes. As a check, the sums were repeated with lines of half as many, and with a Fourier series that is smoother from one line to the next, each time with other random shifts. That changes the given tables of Seebeck coefficients and conductivities by 3% or less, with a coefficient's size taken as at least 86 μV/K and at most 500.", "The undoped values hang on the gap, and the coefficient above all on the assumption that electrons and holes have the same relaxation time. At 900 K they hold only for a perfect crystal, since a real one's defects can outnumber so few carriers. At 300 and 600 K so few carriers cross the gap that they aren't given."]}, "run_times": {"this_property": ["r²SCAN single point, 2 runs (12 atoms): 14 s (24 k-points) and 36 s (96 k-points) on 4 vCPUs (AMD EPYC).", "r²SCAN single point with band energies, 2 runs (12 atoms, 24 k-points): 13 s (bands at 44 k-points) and 17 s (bands at 74 k-points) on 16 vCPUs (AMD EPYC).", "r²SCAN single point with band energies (12 atoms, 24 k-points, bands at 11 k-points): 19 s on 4 vCPUs (AMD EPYC).", "r²SCAN+SOC single point with band energies, 4 runs (12 atoms, 24 k-points): from 34 s (bands at 33 k-points) to 3.1 min (bands at 128 k-points) on 16 vCPUs (Intel Xeon), summing to 8.8 min.", "r²SCAN+SOC single point with band energies, 5 runs (12 atoms, 24 k-points): from 4.6 min (bands at 214 k-points) to 6.3 min (bands at 213 k-points) on 16 vCPUs (Intel Xeon), summing to 26 min.", "BoltzTraP2, band interpolation and Boltzmann transport, 3 runs (12 atoms, 14 bands): from 17 s (742 irreducible k-points) to 28 s (1,468 irreducible k-points) on 4 vCPUs (AMD EPYC), summing to 70 s.", "BoltzTraP2, band interpolation and search for valleys (12 atoms, 14 bands, 407 irreducible k-points): 4 s on 4 vCPUs (Intel Xeon).", "Together these used 9.6 vCPU-hours."]}}